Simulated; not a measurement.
{"material": "amorphous ZnSnO₃", "defect": "P in place of Sn", "method": "These results are calculated by density functional theory, in the hybrid HSE06 unless a key names another functional. The film is modelled by 6 periodic cells, with no surface, which were chosen from 8 for a low energy and a wide gap. First the learned potential PET-MAD-S 1.6 quenched them from the melt at about 60 K/ps, with springs to keep hot anions from pairing. r²SCAN then aged each by keeping whichever of over 100 local disturbances lowered it, and r²SCAN+rVV10 relaxed it to zero stress. Plain r²SCAN then relaxed its atoms once more. Each site is a random Sn atom of a cell. The film only relaxes about the defect, and isn't melted or annealed with it, so an impurity that was there during growth may be bonded otherwise. Our plane-wave PAW DFT code relaxed each charge at fixed volume and spin, first in r²SCAN (500 eV) from distorted starts and from the neighbouring charges' structures, and then in HSE06 (450 eV) from the best of those, at the k-point (¼, ¼, ¼), with Γ too for the band edges. Spin–orbit coupling and zero-point motion are left out. Charged cells have Kumagai and Oba's correction, and vertical levels that of Gake et al., both in our own code, with the film's dielectric constants from perturbation theory in r²SCAN, at Γ in one to three of its cells.", "known_error": "In our tests, mostly on vacancies, H and main-group guests in oxides and nitrides, a site's thermodynamic level in HSE06 moved by 0.05 eV in VASP at the same structures (root mean square), by 0.2 in a cell four times as large, and by 0.2 with 60% more starts, which moved a mean of six sites by 0.1. Most hardly moved, and a few by 1 eV or more. Those starts moved HSE06's vertical levels by 0.4 eV, and formation energies in both HSE06 and r²SCAN by 0.2, apart from two sites in Si₃N₄. Where we compared them, HSE06's gaps of such cells lay from about 1.5 eV under measured ones (SiO₂ and AlN) to about 1 over (Nb₂O₅), so whether a level near an edge is in a real film's gap isn't settled.", "check_against_measurements": "In HSE06, eleven vertical levels in amorphous oxides were 0.9 eV from measured absorption, photoemission and detrapping energies (root mean square), which misses our bar of 0.6, though an absorption also has the attraction that these leave out. The error in a change was 1.2 eV, against 2.1 for predicting none. HSE06's thermodynamic levels in two silicate glasses failed against redox potentials in melts: under 80% of pairs were in order, and changes were worse than predicting none. A melt compensates each charge and these cells don't, and the errors follow the defect's charge, by about 1 eV for each unit.", "definitions": "A level is the Fermi level at which two relaxed charges are equal in energy, whatever barrier lies between them. A vertical level keeps the atoms of its first charge, and has no attraction between electron and hole. Each method's edges are its own highest filled and lowest empty levels of the same cell with nothing added. They can be tail states, and they and the film's own traps can lie on the miscoordinated atoms that a fast quench leaves. U is the level at which a charge gains an electron less that at which it loses one. It is given only at sites where every carrier is on or beside the defect, and the spin on the P changes in both steps with no bond between anions made or broken, so its mean needn't be the difference of the mean levels. A carrier counts as spread if under about half of it lies in a sphere of 15 atoms' volume. So small a cell can't hold a shallow, hydrogen-like state. A state with no unpaired electron is spin-restricted. Each method has its own state of each charge, which is the lowest that it found, except that one with a spread carrier has to be 0.7 eV lower to count, and one with a carrier trapped elsewhere 0.5 eV. Charges that weren't tried can be lower, as the film itself can trap further carriers. A bond is any contact within 0.45 Å of the covalent radii's sum that no third atom bridges at over 80°. Formation energies have the Fermi level at the method's own valence edge, and exchange atoms with black P and grey Sn. They leave out what the glass itself gained, where undoing the defect shows a gain. If the P held all the change, its formal valence would be the charge plus 4. An atom's spin or share is that in its Voronoi cell.", "charges_tried": ["+1", "0", "−1"], "site": "2 of 6", "place_angstrom": [2.37, 8.17, 3.92], "bonds_of_the_Sn_that_was_there_in_r2scan": "O at 2.00, O at 2.02, O at 2.06, O at 2.08, O at 2.08, O at 2.15 Å", "the_host_cells_atoms_by_number_of_bonds_in_r2scan": {"O": {"3": 45, "4": 18}, "Sn": {"5": 6, "6": 15}, "Zn": {"3": 1, "4": 16, "5": 4}}, "structure_before_relaxing_made_from_the_r2scan_host": {"lattice_angstrom": [[10.832, 0.157, 0.045], [0.161, 10.828, 0.126], [0.05, 0.124, 10.786]], "positions_angstrom": {"O1": [7.28, -0.57, 0.47], "O2": [10.28, 3.53, 4.04], "O3": [2.62, 6.85, 2.33], "O4": [10.74, 2.54, 8.62], "O5": [5.34, 1.03, 0.39], "O6": [4.28, 2.23, 5.21], "O7": [0.46, 10.65, 7.97], "O8": [9.92, 6.3, 5.51], "O9": [4.39, 8.04, 4.31], "O10": [1.92, 6.47, 4.87], "O11": [2.83, 9.47, 8.55], "O12": [0.17, 2.83, 1.3], "O13": [7.66, 4.17, 1.11], "O14": [9.12, 6.74, 0.62], "O15": [7.57, 5.59, 3.53], "O16": [1.75, 1.35, 4.8], "O17": [0.41, 8.41, 3.28], "O18": [4.75, 5.29, 4.32], "O19": [4.87, 3.87, 10.19], "O20": [6.71, 4.65, 6.32], "O21": [9.94, 0.94, 10.78], "O22": [2.7, 4.18, 1.03], "O23": [7.06, 5.13, 9.09], "O24": [1.08, 6.51, 10.76], "O25": [10.76, 5.83, 2.49], "O26": [5.93, 1.9, 8.03], "O27": [9.7, 0.95, 5.51], "O28": [4.84, 3.27, 2.33], "O29": [9.82, 4.44, -0.44], "O30": [8.26, 7.7, 7.91], "O31": [2.02, 3.95, 3.64], "O32": [3.64, 6.99, 9.78], "O33": [3.99, 10.4, 5.9], "O34": [1.18, 4.23, 6.24], "O35": [2.93, 9.92, 3.08], "O36": [1.48, 7.09, 7.54], "O37": [-1.18, 8.91, 6.09], "O38": [4.21, 9.32, 0.66], "O39": [2.71, 1.56, 2.23], "O40": [9.89, 5.79, 8.17], "O41": [9.67, 9.1, 1.05], "O42": [6.54, 8.41, 2.37], "O43": [10.62, 8.41, 9.11], "O44": [4.95, 7.73, 7.36], "O45": [5.39, 0.21, 3.29], "O46": [6.78, 7.31, 10.35], "O47": [8.55, 10.86, 8.56], "O48": [5.07, 6.04, 1.7], "O49": [1.81, 4.07, 9.32], "O50": [3.94, 4.8, 7.3], "O51": [1.45, 9.39, 5.44], "O52": [8.63, 10.2, 3.62], "O53": [1.51, 9.02, 11.17], "O54": [6.7, 10.35, 6.12], "O55": [0.16, 11.2, 2.95], "O56": [2.75, 1.19, 10.45], "O57": [2.77, 1.43, 7.46], "O58": [6.71, 7.42, 5.26], "O59": [8.24, 1.8, 1.86], "O60": [7.07, 2.43, 4.32], "O61": [7.81, 2.42, 9.65], "O62": [5.51, -0.72, 8.87], "O63": [8.64, 2.92, 6.92], "Sn64": [5.4, 8.87, 5.83], "Sn65": [10.45, 10.08, 4.61], "Sn66": [9.1, 2.76, 0.29], "Sn67": [3.53, 0.73, 3.95], "Sn68": [3.55, 4.93, 2.71], "Sn69": [5.7, 10.12, 1.67], "Sn70": [0.89, 2.21, 3.1], "Sn71": [9.3, 10.88, 1.84], "Sn72": [7.09, 3.52, 8.0], "Sn73": [5.95, 6.79, 3.45], "Sn74": [1.81, 7.9, 9.37], "Sn75": [9.7, 1.3, 7.5], "Sn76": [2.15, 10.49, 6.96], "Sn77": [0.85, 4.44, 0.28], "Sn78": [6.75, 0.69, 9.56], "Sn79": [0.47, 5.12, 4.43], "Sn80": [0.2, 7.51, 1.44], "Sn81": [3.96, 2.6, 11.47], "Sn82": [10.29, 7.51, 7.21], "Sn83": [8.54, 6.44, 9.51], "Zn84": [8.84, 2.72, 4.95], "Zn85": [5.46, 8.07, 9.18], "Zn86": [2.52, 2.88, 5.98], "Zn87": [5.37, 5.97, 6.77], "Zn88": [6.1, 5.05, 0.19], "Zn89": [3.61, 4.97, 9.21], "Zn90": [3.83, 7.4, 0.88], "Zn91": [5.63, 3.63, 4.93], "Zn92": [4.76, 1.12, 6.81], "Zn93": [10.32, 10.14, 9.84], "Zn94": [1.72, 2.03, 9.06], "Zn95": [7.82, 8.21, 0.88], "Zn96": [8.82, 5.42, 2.09], "Zn97": [2.51, 5.79, 6.59], "Zn98": [2.32, 10.43, 1.28], "Zn99": [7.88, -1.35, 7.1], "Zn100": [8.05, 5.95, 5.42], "Zn101": [3.93, 10.55, 9.74], "Zn102": [11.06, 4.34, 8.01], "Zn103": [6.79, 3.03, 2.44], "Zn104": [7.26, 11.3, 4.49], "P105": [2.37, 8.17, 3.92]}}, "gap_in_hse06_ev": 2.52, "gap_in_r2scan_ev": 1.28, "levels": [{"charges": "+1/0", "above_valence_edge_in_hse06_ev": null, "below_conduction_edge_in_hse06_ev": null, "notes_on_hse06": ["Here there is no value, as a carrier is spread over the cell at charge 0."]}, {"charges": "0/−1", "above_valence_edge_in_hse06_ev": null, "below_conduction_edge_in_hse06_ev": null, "notes_on_hse06": ["Here there is no value, as a carrier is spread over the cell at charge 0 and −1."]}], "states_in_hse06": [{"charge": "+1", "unpaired_electrons": 0, "lowest_of_the_charges_tried_at_fermi_levels": "throughout the gap", "formation_energy_in_r2scan_ev": -3.02, "correction_included_in_hse06_ev": -0.04, "bonds_of_the_added_P": "O at 1.53, O at 1.53, O at 1.55, O at 1.55 Å", "unpaired_electrons_tried_in_either_method": [0], "starts": {"HSE06": 1, "r²SCAN": 8}, "largest_force_ev_per_angstrom": 0.014, "relaxed_positions_of_atoms_that_moved_over_0.15_angstrom": {"O1": [7.33, -0.62, 0.63], "O3": [2.3, 7.61, 2.19], "O4": [10.44, 2.79, 9.03], "O7": [0.66, 11.27, 8.26], "O8": [10.37, 6.46, 5.32], "O9": [3.49, 8.06, 4.42], "O10": [2.44, 5.78, 4.45], "O11": [2.83, 9.57, 8.42], "O12": [0.38, 2.66, 1.2], "O13": [7.07, 4.83, 1.82], "O14": [9.31, 7.18, 0.2], "O15": [8.24, 6.74, 2.99], "O16": [1.63, 0.96, 4.86], "O17": [0.89, 8.51, 3.89], "O18": [5.18, 5.14, 4.23], "O20": [6.57, 4.59, 6.61], "O21": [9.95, 0.66, 10.87], "O22": [2.7, 4.18, 1.27], "O23": [7.31, 4.99, 9.37], "O24": [1.29, 6.59, 10.58], "O25": [10.99, 5.86, 2.15], "O27": [9.65, 0.96, 5.75], "O28": [4.8, 3.06, 2.42], "O29": [9.69, 4.54, 0.09], "O30": [7.4, 7.68, 7.9], "O31": [2.1, 3.44, 3.83], "O32": [3.81, 7.09, 9.68], "O33": [3.85, 10.4, 5.82], "O34": [0.97, 3.85, 6.44], "O35": [2.78, 9.91, 3.04], "O36": [1.76, 6.87, 7.4], "O37": [-1.54, 8.62, 5.88], "O38": [4.06, 9.44, 0.64], "O39": [2.68, 1.41, 2.23], "O40": [9.84, 6.14, 8.06], "O41": [9.76, 8.93, 1.98], "O42": [6.19, 8.32, 2.24], "O43": [10.86, 8.57, 8.75], "O44": [4.74, 7.57, 6.95], "O45": [5.23, -0.02, 3.38], "O46": [6.71, 7.23, 10.49], "O48": [4.63, 6.06, 1.86], "O49": [1.72, 4.11, 9.46], "O50": [3.8, 4.66, 7.19], "O51": [0.84, 9.38, 6.2], "O52": [8.56, 10.35, 3.8], "O53": [1.33, 9.21, 10.93], "O54": [6.44, 10.26, 6.12], "O55": [0.03, 11.17, 3.05], "O57": [2.91, 1.48, 7.57], "O58": [6.5, 7.5, 4.88], "O59": [8.36, 1.97, 1.72], "Sn64": [5.11, 8.85, 5.49], "Sn65": [10.44, 10.22, 4.79], "Sn66": [9.47, 2.55, 0.09], "Sn67": [3.49, 0.86, 4.01], "Sn68": [3.57, 4.7, 3.05], "Sn71": [9.18, 10.86, 1.94], "Sn72": [7.03, 3.5, 8.17], "Sn73": [6.25, 6.41, 3.06], "Sn74": [2.0, 7.89, 9.15], "Sn75": [9.6, 1.44, 7.71], "Sn76": [2.09, 10.73, 6.91], "Sn77": [0.89, 4.56, 0.49], "Sn79": [0.72, 4.8, 4.71], "Sn80": [0.3, 7.57, 1.21], "Sn82": [10.75, 7.66, 6.94], "Sn83": [8.39, 6.65, 9.37], "Zn85": [5.54, 8.03, 9.02], "Zn86": [2.84, 3.17, 6.48], "Zn87": [6.36, 6.43, 6.65], "Zn88": [5.99, 5.18, 0.18], "Zn89": [3.55, 4.91, 9.06], "Zn91": [5.74, 3.56, 5.2], "Zn92": [4.87, 0.95, 6.83], "Zn93": [10.78, 10.2, 9.75], "Zn95": [7.89, 8.12, 1.18], "Zn96": [9.0, 5.44, 1.74], "Zn97": [3.27, 6.25, 6.25], "Zn98": [2.32, 10.51, 1.14], "Zn99": [7.7, -1.37, 7.1], "Zn100": [8.76, 7.5, 4.58], "Zn102": [11.02, 4.6, 8.16], "Zn104": [7.1, 11.33, 4.6], "P105": [2.35, 8.5, 3.46]}}, {"charge": "0", "unpaired_electrons": 1, "carriers": "some spread over the cell", "bonds_of_the_added_P": "O at 1.53, O at 1.53, O at 1.55, O at 1.55 Å", "atoms_with_most_spin": [{"atom": "Sn64", "spin": 0.03, "from_the_added_atom_angstrom": 3.4, "bonds": "O at 1.99, O at 2.03, O at 2.05, O at 2.05, O at 2.10 Å"}], "unpaired_electrons_tried_in_either_method": [1], "starts": {"HSE06": 2, "r²SCAN": 14}, "largest_force_ev_per_angstrom": 0.013, "relaxed_positions_of_atoms_that_moved_over_0.15_angstrom": {"O1": [7.34, -0.63, 0.62], "O3": [2.31, 7.6, 2.18], "O4": [10.45, 2.79, 9.02], "O7": [0.66, 11.26, 8.26], "O8": [10.36, 6.46, 5.31], "O9": [3.49, 8.06, 4.41], "O10": [2.45, 5.78, 4.44], "O11": [2.83, 9.56, 8.42], "O12": [0.39, 2.65, 1.19], "O13": [7.08, 4.82, 1.82], "O14": [9.32, 7.17, 0.2], "O15": [8.25, 6.74, 2.98], "O16": [1.63, 0.97, 4.86], "O17": [0.89, 8.49, 3.88], "O18": [5.18, 5.15, 4.22], "O20": [6.57, 4.59, 6.61], "O21": [9.95, 0.66, 10.87], "O22": [2.71, 4.18, 1.25], "O23": [7.32, 4.99, 9.38], "O24": [1.3, 6.58, 10.59], "O25": [11.01, 5.84, 2.16], "O27": [9.65, 0.96, 5.75], "O28": [4.8, 3.06, 2.42], "O29": [9.69, 4.54, 0.09], "O30": [7.4, 7.67, 7.91], "O31": [2.1, 3.45, 3.82], "O32": [3.82, 7.08, 9.67], "O33": [3.85, 10.4, 5.83], "O34": [0.96, 3.86, 6.42], "O35": [2.77, 9.9, 3.03], "O36": [1.76, 6.86, 7.4], "O37": [-1.55, 8.62, 5.89], "O38": [4.06, 9.44, 0.64], "O39": [2.68, 1.4, 2.22], "O40": [9.84, 6.14, 8.06], "O41": [9.76, 8.93, 1.98], "O42": [6.19, 8.3, 2.24], "O43": [10.86, 8.57, 8.74], "O44": [4.75, 7.58, 6.93], "O45": [5.23, -0.05, 3.41], "O46": [6.72, 7.23, 10.49], "O48": [4.64, 6.05, 1.85], "O49": [1.72, 4.12, 9.45], "O50": [3.8, 4.67, 7.18], "O51": [0.85, 9.37, 6.19], "O52": [8.55, 10.35, 3.8], "O53": [1.33, 9.21, 10.93], "O54": [6.45, 10.28, 6.13], "O55": [0.03, 11.16, 3.04], "O57": [2.9, 1.49, 7.56], "O58": [6.53, 7.5, 4.88], "O59": [8.36, 1.97, 1.71], "Sn64": [5.12, 8.86, 5.46], "Sn65": [10.43, 10.21, 4.79], "Sn66": [9.48, 2.55, 0.09], "Sn67": [3.49, 0.87, 4.02], "Sn68": [3.58, 4.69, 3.04], "Sn71": [9.18, 10.85, 1.94], "Sn72": [7.03, 3.5, 8.17], "Sn73": [6.27, 6.4, 3.05], "Sn74": [2.0, 7.88, 9.15], "Sn75": [9.6, 1.44, 7.71], "Sn76": [2.09, 10.73, 6.91], "Sn77": [0.9, 4.56, 0.48], "Sn79": [0.71, 4.81, 4.68], "Sn80": [0.31, 7.56, 1.22], "Sn82": [10.75, 7.66, 6.93], "Sn83": [8.4, 6.65, 9.37], "Zn85": [5.55, 8.03, 9.01], "Zn86": [2.83, 3.18, 6.47], "Zn87": [6.36, 6.44, 6.64], "Zn88": [5.99, 5.18, 0.18], "Zn89": [3.56, 4.92, 9.05], "Zn91": [5.74, 3.57, 5.21], "Zn92": [4.87, 0.95, 6.83], "Zn93": [10.78, 10.2, 9.75], "Zn95": [7.9, 8.11, 1.18], "Zn96": [9.01, 5.43, 1.74], "Zn97": [3.27, 6.26, 6.24], "Zn98": [2.32, 10.51, 1.13], "Zn99": [7.7, -1.37, 7.1], "Zn100": [8.74, 7.5, 4.59], "Zn102": [11.03, 4.6, 8.14], "Zn104": [7.1, 11.34, 4.6], "P105": [2.36, 8.48, 3.45]}}, {"charge": "−1", "unpaired_electrons": 0, "carriers": "some spread over the cell", "bonds_of_the_added_P": "O at 1.53, O at 1.53, O at 1.54, O at 1.56 Å", "unpaired_electrons_tried_in_either_method": [0, 2], "starts": {"HSE06": 1, "r²SCAN": 29}, "largest_force_ev_per_angstrom": 0.013, "relaxed_positions_of_atoms_that_moved_over_0.15_angstrom": {"O1": [7.35, -0.65, 0.61], "O3": [2.33, 7.58, 2.17], "O4": [10.47, 2.79, 9.01], "O7": [0.66, 11.24, 8.26], "O8": [10.35, 6.45, 5.31], "O9": [3.49, 8.05, 4.41], "O10": [2.46, 5.78, 4.44], "O12": [0.4, 2.65, 1.18], "O13": [7.1, 4.81, 1.82], "O14": [9.33, 7.16, 0.2], "O15": [8.28, 6.73, 2.97], "O16": [1.63, 0.97, 4.86], "O17": [0.89, 8.46, 3.87], "O18": [5.19, 5.15, 4.22], "O20": [6.58, 4.6, 6.61], "O21": [9.97, 0.66, 10.87], "O22": [2.72, 4.17, 1.25], "O23": [7.34, 4.98, 9.38], "O24": [1.31, 6.58, 10.59], "O25": [11.03, 5.83, 2.17], "O27": [9.65, 0.96, 5.75], "O28": [4.81, 3.05, 2.43], "O29": [9.71, 4.54, 0.08], "O30": [7.41, 7.67, 7.9], "O31": [2.1, 3.44, 3.81], "O32": [3.83, 7.07, 9.66], "O33": [3.85, 10.4, 5.84], "O34": [0.97, 3.86, 6.4], "O35": [2.76, 9.89, 3.03], "O36": [1.77, 6.86, 7.4], "O37": [-1.55, 8.62, 5.89], "O38": [4.08, 9.44, 0.64], "O39": [2.69, 1.39, 2.22], "O40": [9.85, 6.13, 8.06], "O41": [9.76, 8.93, 1.97], "O42": [6.2, 8.29, 2.24], "O43": [10.86, 8.56, 8.75], "O44": [4.76, 7.59, 6.91], "O45": [5.22, -0.1, 3.45], "O46": [6.73, 7.23, 10.49], "O48": [4.66, 6.03, 1.84], "O50": [3.81, 4.68, 7.18], "O51": [0.86, 9.36, 6.18], "O52": [8.55, 10.35, 3.8], "O53": [1.34, 9.2, 10.93], "O54": [6.46, 10.29, 6.15], "O55": [0.03, 11.14, 3.04], "O57": [2.9, 1.5, 7.56], "O58": [6.56, 7.49, 4.87], "O59": [8.37, 1.97, 1.7], "Sn64": [5.15, 8.88, 5.43], "Sn65": [10.42, 10.2, 4.79], "Sn66": [9.49, 2.54, 0.08], "Sn67": [3.49, 0.87, 4.02], "Sn68": [3.59, 4.69, 3.04], "Sn70": [0.83, 2.06, 3.08], "Sn71": [9.17, 10.85, 1.94], "Sn72": [7.03, 3.5, 8.17], "Sn73": [6.29, 6.39, 3.05], "Sn74": [2.0, 7.87, 9.15], "Sn75": [9.6, 1.44, 7.71], "Sn76": [2.09, 10.72, 6.91], "Sn77": [0.92, 4.55, 0.47], "Sn79": [0.71, 4.81, 4.66], "Sn80": [0.32, 7.56, 1.23], "Sn82": [10.76, 7.66, 6.93], "Sn83": [8.41, 6.65, 9.37], "Zn85": [5.56, 8.03, 8.99], "Zn86": [2.84, 3.19, 6.47], "Zn87": [6.37, 6.45, 6.63], "Zn88": [6.0, 5.18, 0.18], "Zn89": [3.58, 4.93, 9.05], "Zn91": [5.75, 3.57, 5.21], "Zn92": [4.87, 0.94, 6.84], "Zn93": [10.78, 10.19, 9.75], "Zn95": [7.91, 8.11, 1.18], "Zn96": [9.03, 5.42, 1.73], "Zn97": [3.29, 6.28, 6.23], "Zn98": [2.33, 10.5, 1.13], "Zn99": [7.71, -1.37, 7.1], "Zn100": [8.73, 7.48, 4.6], "Zn102": [11.05, 4.6, 8.13], "Zn104": [7.11, 11.34, 4.61], "P105": [2.36, 8.47, 3.45]}}]}